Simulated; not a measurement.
{"formula": "LaZn3Ga2", "space_group": "C2/m", "property": "optical response and colour of a metal", "method": {"name": "r²SCAN", "program": "dft", "known_error": "In our tests on 21 metals, its reflectance near 633 nm missed the measured one by 4 percentage points in the median, but by 19 to 28 in copper, TiN and AuAl₂, and in an earlier test by 38 in VN."}, "notes": ["The spectrum is that of independent particles, without local fields or spin–orbit coupling. The free electrons' damping isn't calculated, but taken as 0.1 eV. The transitions between bands are smeared by 0.1 eV, and their lifetimes, which would smooth peaks and dips, are left out.", "A reflectance is a flat surface's at normal incidence, and the colour is that of its mirror reflection in daylight. They and ε are means over polarisations. The film is free-standing and has that mean ε, and the sunlight is AM1.5G. The sphere is far smaller than the wavelength, and a value for a range is a mean over photon energy.", "r²SCAN misplaces the f levels of La, so the transitions from or to them are unreliable.", "The lowest plasmon is taken as the first energy at which ε₁ rises through zero with an ε₂ under 2, or under 5 if that zero is sharp. The strongest peak of energy loss can lie far higher. Over 8 eV ε₁ often grazes zero, so the plasmon can be many eV wide, and another zero could have counted. Its energy hasn't been tested against measurement."], "structure": {"cell": {"a": 15.541, "b": 4.211, "c": 7.632, "beta": 114.83}, "sites": [["La", "4i", 0.1508, 0, 0.0778], ["Zn", "4i", 0.0314, 0, 0.3684], ["Zn", "4i", 0.3149, 0, 0.5486], ["Zn", "4i", 0.3998, 0, 0.3113], ["Ga", "4i", 0.1918, 0, 0.6892], ["Ga", "4i", 0.4794, 0, 0.8249]], "relaxed_in": "r²SCAN", "starting_structure": "a calculated one from the Alexandria database"}, "values": {"unscreened_plasma_energy_of_free_electrons_eV": 3.77, "least_unscreened_plasma_energy_over_polarisations_eV": 3.27, "polarisation_of_plasmon_and_onset": "in the direction in which the crystal conducts best", "lowest_plasmon_eV": 13.02, "interband_onset_eV": null, "reflectance_percent": {"450 nm": 60, "550 nm": 59, "633 nm": 59, "650 nm": 59}, "permittivity_at_633_nm": {"ε1": 1.3, "ε2": 29}, "interband_ε2": {"0.5 eV": 47, "0.75 eV": 41, "1 eV": 36, "1.25 eV": 34, "1.5 eV": 35, "2 eV": 29, "3 eV": 19, "5 eV": 7.4}, "colour_CIELAB": {"L*": 81, "a*": 0, "b*": -1, "C*": 1}, "sunlight_absorbed_by_an_opaque_piece_percent": 40, "daylight_through_a_10_nm_film_percent": 15, "width_of_hyperbolic_range_eV": 0.0, "absorption_of_a_small_sphere_in_water_um2_per_um3": {"400 to 700 nm": 11, "700 to 1350 nm": 3.8}, "mean_interband_ε2_from_800_to_2500_nm": 38}, "ground_state": {"method": "r²SCAN", "program": "dft", "energy_above_hull_meV_per_atom": 65, "magnetic_order": "none"}, "notes_on_the_results": {"notes": ["The free electrons' plasma energy is 3.77 eV (4.0 at 30° from a, 4.0 along b and 3.3 at 55° from c). The plasmon is given for light polarised in the direction in which the crystal conducts best. That polarisation's ε₁ first rises through zero at 0.62 eV, but with an ε₂ of 42 that is too damped to count as a plasmon. The lowest zero that is sharp, or has little loss, is the plasmon at 13.02 eV.", "For light polarised in the direction in which the crystal conducts best, the ε₂ of the transitions between bands is already over 1 at 0.3 eV, the lowest energy that is looked at, so no onset is given. A clear window, in which it stays under 1 just above the plasmon, is looked for only where the plasmon lies under 5 eV.", "At 633 nm, by axis, ε is −3.6 + 32i at 7° from a, 2.1 + 27i along b and 5.3 + 28i nearly perpendicular to the ab plane. Depending on the polarisation, the reflectance runs from 57 to 63%, a contrast of 6 points.", "The absorption of a small sphere of it in water has no strong, clear peak between 0.5 and 5 eV, but rises to 60 μm² per μm³ by 5 eV. The sphere's plasmon needs ε₁ near −3.5 and a small ε₂.", "From 1.64 eV to 2.33 eV, ε₁ is negative for one polarisation and positive for another, and that is the widest of several such stretches. But to count as hyperbolic it has to be larger in size than ε₂ in both, and no such range is 0.05 eV wide. Within that stretch it comes nearest at 2.04 eV, where ε is −4.8 + 30i at 11° from a and 4.3 + 28i at 36° from c."]}, "run_times": {"this_property": ["r²SCAN single point with independent-particle optics (12 atoms, 288 k-points, 144-point k-mesh for the optics, 164 bands, k·p interpolation between the k-points): 56 s on 16 vCPUs (AMD EPYC)."]}}